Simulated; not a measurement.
{"formula": "Y2Ni2O7", "space_group": "Fd-3m", "property": "lattice thermal conductivity", "of": {"temperature_K": 600}, "method": {"name": "the phonons' Boltzmann equation with three-phonon, four-phonon and isotope scattering, and wave-like tunnelling between branches, on forces from r²SCAN+U", "program": "The DFT code, phono3py 4.13 and FourPhonon 1.3, with our own scripts for the force constants", "known_error": "In our test of r²SCAN near 300 K on 44 crystals that are bonded in three dimensions, it lay typically 13% above single crystals' measured values and 50% above polycrystals', and one in ten was off by a factor of 2."}, "notes": ["The crystal is taken as perfectly ordered, and any mixing of its elements on one kind of site, as in a solid solution, would usually lower the conductivity, and greatly if their masses differ widely.", "The conductivity is a mean over directions, for the perfect lattice as it is at 0 K, whether or not that survives to this temperature.", "The force constants were fitted to the forces in 32 randomly displaced supercells, with Born charges found by perturbation theory with r²SCAN+U.", "The strongest bonds set the cubic forces' share, which says little of a loosely held atom.", "The carriers' medians are weighted by the heat that each mode carries, and that of the free path needn't be the product of the other two. These medians follow whichever modes still carry the heat, so more scattering can raise them.", "Branches are counted from the lowest at each wavevector.", "The phonons' mesh has 343 wavevectors, and a listed mode's share of the heat is that of all its equivalent wavevectors together. The modes nearest Γ also stand for the longer waves that the mesh misses, so their shares, and those of the lowest frequencies, depend on the mesh. The four-phonon rates are sampled at random, so the lifetime and share of a mode that is scattered mostly that way can be far off.", "Tunnelling between branches is in the conductivity, and is left out of the shares of the heat and of the medians.", "The grains' walls are taken to scatter every phonon.", "Wavevectors q are in the reciprocal axes of the conventional cell.", "The remaining notes are on the crystal's structure and ground state.", "In a compound of low-spin Fe, Co or Ni without moments, the gap in r²SCAN+U can be too wide as well as too narrow."], "values": {"conductivity_W_per_m_K": 5.0, "isotopically_pure_conductivity_W_per_m_K": 5.0, "conductivity_in_100_nm_grains_W_per_m_K": 3.7, "frequency_below_which_heat_is_carried_in_100_nm_grains_cm-1": {"50%": 106, "90%": 337}, "percent_of_heat_by_the_lowest_three_branches_in_100_nm_grains": 45, "lattice_thermal_diffusivity_mm2_per_s": 1.4, "isochoric_heat_capacity_MJ_per_m3_K": 3.55, "heat_carriers": {"median_free_path_nm": 35, "median_speed_km_per_s": 4.1, "median_lifetime_ps": 5.7, "percent_of_heat_capacity_that_carries_half_the_heat": 0.43}, "frequency_below_which_heat_is_carried_cm-1": {"50%": 74, "90%": 288}, "percent_of_heat_by_frequency_cm-1": {"0 to 50": 21, "50 to 100": 34, "100 to 150": 21, "150 to 200": 6, "200 to 250": 4, "250 to 300": 5, "300 to 350": 4, "350 to 400": 2, "over 400": 4}, "percent_of_heat_by_branch": {"1": 25, "2": 17, "3": 14, "4": 1, "5": 1, "6": 16, "7 to 66": 26}, "modes_that_carry_the_most_heat": [{"branch": 6, "at": "q = (3/7, 1/7, 1/7)", "equivalent_wavevectors": 24, "frequency_cm-1": 121, "speed_km_per_s": 6.5, "lifetime_ps": 5.8, "percent_of_heat": 9.1}, {"branch": 1, "at": "q = (1/7, 1/7, 1/7)", "equivalent_wavevectors": 8, "frequency_cm-1": 36, "speed_km_per_s": 4.1, "lifetime_ps": 28, "percent_of_heat": 8.2}, {"branch": 2, "at": "q = (1/7, 1/7, 1/7)", "equivalent_wavevectors": 8, "frequency_cm-1": 36, "speed_km_per_s": 4.1, "lifetime_ps": 28, "percent_of_heat": 8.2}, {"branch": 3, "at": "q = (1/7, 1/7, 1/7)", "equivalent_wavevectors": 8, "frequency_cm-1": 67, "speed_km_per_s": 7.8, "lifetime_ps": 6.8, "percent_of_heat": 7.2}, {"branch": 1, "at": "q = (2/7, 2/7, 0)", "equivalent_wavevectors": 12, "frequency_cm-1": 55, "speed_km_per_s": 3.7, "lifetime_ps": 26, "percent_of_heat": 7.1}, {"branch": 6, "at": "q = (2/7, 2/7, 0)", "equivalent_wavevectors": 12, "frequency_cm-1": 106, "speed_km_per_s": 7.0, "lifetime_ps": 5.2, "percent_of_heat": 5.0}, {"branch": 3, "at": "q = (2/7, 0, 0)", "equivalent_wavevectors": 6, "frequency_cm-1": 74, "speed_km_per_s": 7.3, "lifetime_ps": 6.8, "percent_of_heat": 4.5}, {"branch": 1, "at": "q = (3/7, 1/7, 1/7)", "equivalent_wavevectors": 24, "frequency_cm-1": 68, "speed_km_per_s": 3.8, "lifetime_ps": 7.7, "percent_of_heat": 4.0}], "heat_capacity_weighted_anharmonic_linewidth_percent_of_frequency": 3.2, "cubic_forces_at_classical_thermal_displacements_percent_of_harmonic": 18, "four_phonon_percent_of_heat_carrying_phonons_scattering": 16, "tunnelling_percent_of_conductivity": 15}, "structure": {"origin_choice": 2, "cell": {"a": 9.81}, "sites": [["Y", "16c", 0, 0, 0], ["Ni", "16d", 0.5, 0.5, 0.5], ["O", "8a", 0.125, 0.125, 0.125], ["O", "48f", 0.4217, 0.125, 0.125]], "relaxed_in": "r²SCAN+U (U = 2.4 eV on Ni)", "starting_structure": "a calculated one from the Alexandria database"}, "ground_state": {"method": "r²SCAN+U", "program": "dft", "energy_above_hull_meV_per_atom": 66, "magnetic_order": "none"}, "notes_on_the_results": {"notes": ["The conductivity would be 23% higher without four-phonon scattering, and unchanged in the relaxation-time approximation.", "Our own correction for the longest sound waves, which phono3py's mesh samples poorly, gives 15% of the conductivity.", "Tunnelling isn't calculated again for the mean values without four-phonon scattering, with one isotope of each element and in grains, but is held at 0.72 W/(m K).", "By the fitted force constants, the lowest optical mode at Γ is 76 cm⁻¹, with 95% of its kinetic energy on Y; and the lowest mode of the waves that double the cell, at L, is 79 cm⁻¹, moving the atoms mostly across the wavevector, with 97% of its kinetic energy on Y.", "A separate calculation of its harmonic spectrum, by frozen waves, found no imaginary mode at its own wavevectors."]}, "run_times": {"this_property": ["Drawing of randomly displaced supercells: 1 s on 4 vCPUs (Intel Xeon).", "r²SCAN+U single point, 36 runs: from 12 s (66 atoms, 9 k-points) to 42 s (110 atoms, 12 k-points) on 16 vCPUs (AMD EPYC), summing to 16 min.", "r²SCAN+U DFPT permittivity and Born charges with their ground state (22 atoms, 5×5×5 k-mesh, 8×8×8 k-mesh for the field's response in a reduced basis): 4.7 min on 16 vCPUs (AMD EPYC).", "phono3py and FourPhonon, phonon Boltzmann transport with three-phonon scattering and randomly sampled four-phonon processes, after a fit of force constants to given forces (22 atoms, 343 three-phonon q-points): 74 s on 16 vCPUs (Intel Xeon).", "Together these used 5.9 vCPU-hours."]}}